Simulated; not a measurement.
{"formula": "ScMo6S8", "space_group": "R-3", "property": "relaxed structure and formation energy", "method": {"name": "r²SCAN", "program": "dft", "known_error": "On compounds other than oxides and halides in our tests, it missed measured formation enthalpies by 0.06 eV per atom and volumes by 1.6% on average. Its competing phases and elements may have used any of our builds. Put on one zero, their energies agreed within 0.13 meV per atom in nine of ten, but about one magnetic run in fifty ended in another state."}, "notes": ["A learned potential took the relaxation's first steps, and DFT finished it. No distortion of lower symmetry was looked for, except any that an order of spins or orbitals brings, so the crystal may be unstable against one.", "The hull is built from a list of measured and predicted phases of these elements, in the same method. Most of those were relaxed by a learned potential and then loosely by DFT, which in a few left the potential's cell as it was.", "In our tests the cohesive energies of 22 transition metals missed by 0.4 eV per atom on average, and a compound carries its elements' errors in proportion.", "The states at the Fermi level are averaged over about 0.1 eV.", "A label such as S1 counts that element's sites, in the structure's order."], "structure": {"cell": {"a": 9.144, "c": 11.024}, "sites": [["Sc", "3a", 0, 0, 0], ["Mo", "18f", 0.0192, 0.176, 0.3996], ["S", "6c", 0, 0, 0.2298], ["S", "18f", 0.0026, 0.6192, 0.748]], "relaxed_in": "r²SCAN", "before_relaxation": {"source": "a calculated one from the Alexandria database", "space_group": "R-3", "cell": {"a": 9.149, "c": 11.081}, "sites": [["Sc", "3a", 0, 0, 0], ["Mo", "18f", 0.0208, 0.1786, 0.3985], ["S", "6c", 0, 0, 0.23], ["S", "18f", 0.0037, 0.6183, 0.7487]]}}, "values": {"formation_energy_eV_per_atom": -0.987, "energy_above_hull_meV_per_atom": 29, "cohesive_energy_eV_per_atom": 5.08, "band_gap_eV": 0.0, "states_at_fermi_level_per_eV_per_atom": 0.32, "unenhanced_sommerfeld_coefficient_mJ_per_K2_per_mol_of_atoms": 0.76, "density_g_per_cm3": 5.47, "volume_Å3_per_atom": 17.74, "magnetic_order": "none", "dimensions_of_bonding": 3, "is_polar": false, "nearest_neighbours_Å": {"Mo–S": 2.42, "Sc–S": 2.53}, "neighbours": {"Sc": "8 S (2 at 2.53 and 6 at 2.97 Å, the nearest two 180° apart) [ScS₈ cube]", "Mo": "5 S at 2.42 to 2.56 Å and 5 Mo (2 at 2.65, 2 at 2.69 and 1 at 3.15 Å)", "S1": "3 Mo at 2.42 Å and 1 Sc at 2.53 Å", "S2": "4 Mo at 2.43 to 2.56 Å and 1 Sc at 2.97 Å"}, "lowest_mixture_of_other_formulas": [{"formula": "MoS2", "space_group": "P6_3/mmc", "share_of_atoms": 0.65, "formation_energy_eV_per_atom": -0.977, "structure_is_from": "the Materials Project"}, {"formula": "Mo", "share_of_atoms": 0.183}, {"formula": "Sc2S3", "space_group": "Fddd", "share_of_atoms": 0.167, "formation_energy_eV_per_atom": -2.197, "structure_is_from": "the Materials Project"}], "energy_above_that_mixture_meV_per_atom": 15}, "measured": ["Measured: band gap 0 eV (Chevrel phase, a metal, no gap)."], "notes_on_the_results": {"notes": ["Through its 8 S, Sc shares edges with 6 Mo, and corners with 18 Mo. Through its 5 S, Mo shares edges with 1 Sc and 5 Mo, and corners with 3 Sc and 4 Mo (Mo–S–Mo 123 to 130°).", "The formation energy is relative to hcp Sc (ferromagnetic in r²SCAN, unlike the real metal; the moments lower that metal by about 40 meV per Sc atom), bcc Mo and orthorhombic S₈.", "The crystal lies 29 meV per atom above another structure of this formula, one built by analogy with a form of LaMo₆S₈, in space group P1. That structure has a formation energy of −1.016 eV per atom and 18.5 Å³ per atom, and is listed with 15 atoms in its primitive cell. On its own mesh of k-points, that structure's gap is zero in r²SCAN.", "The relaxed crystal is itself among the listed phases, one built by analogy with a form of YMo₆S₈.", "No lower state came from starting with parallel spins.", "Its Fermi level lies about 0.2 eV below a gap of about 0.7 eV, with 1 hole between them for every 15 atoms."]}, "run_times": {"relaxation_and_ground_state": ["The learned potential PET-MAD, first guess at the structure, which DFT may not use (15 atoms): 14 s on 4 vCPUs (AMD EPYC).", "r²SCAN single point, 2 runs (15 atoms): 9 s (128 k-points, light settings) and 11 s (32 k-points, spin-polarised) on 4 vCPUs (AMD EPYC).", "r²SCAN single point, 3 runs (15 atoms): from 6 s (128 k-points, spin-polarised, light settings) to 10 s (432 k-points) on 16 vCPUs (AMD EPYC), summing to 24 s.", "r²SCAN relaxation (15 atoms, 128 k-points, 5 steps): 11 s on 16 vCPUs (AMD EPYC).", "r²SCAN single point with band energies (15 atoms, 196 k-points, bands at 148 k-points): 10 s on 16 vCPUs (AMD EPYC).", "Together these used 14 vCPU-minutes."]}}